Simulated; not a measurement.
{"formula": "BaMgTe2", "space_group": "Pnma", "property": "point defect", "of": {"defect": "interstitial Ba"}, "method": {"name": "HSE06 supercell at one k-point, with the atoms held where r²SCAN+rVV10 left them after a search in PBEsol, and corrected for its size", "program": "VASP 6.6.1, with our DFT code for the band gap and the permittivities, and pydefect 0.10.1 for the correction"}, "notes": ["Charges from +2 to 0 were calculated, in a supercell of 64 atoms whose images lie 12.2 Å apart. There, at one mean-value k-point, away from Γ, VASP relaxed eight defect structures with PBEsol, and then, with r²SCAN+rVV10, the best at each charge that the defect held. A relaxation stops, often at its first step in the second functional, once it is predicted to gain under 4 meV more in the first or 8 meV in the second, and that gain is counted. One that runs out of steps may have up to 50 meV left. The size correction (after Kumagai and Oba) uses a static permittivity of 11 to 25 by axis.", "Only its likeliest places were calculated, so a lower one may have been missed. Only the nearest neighbours are listed, so longer bonds may be left out.", "The remaining notes are on the crystal's structure and ground state.", "The gap in r²SCAN+rVV10 is typically 20 to 30% too narrow, by our tests.", "With spin–orbit coupling a gap in r²SCAN+rVV10 is usually too narrow, so it needn't be nearer the real one than the gap without."], "caution": "Some of these results are doubtful; see the notes after them.", "structure": {"cell": {"a": 8.009, "b": 4.632, "c": 14.987}, "sites": [["Ba", "4c", 0.1248, 0.25, 0.1408], ["Mg", "4c", 0.4112, 0.25, 0.8927], ["Te", "4c", 0.1259, 0.25, 0.7535], ["Te", "4c", 0.2201, 0.25, 0.4765]], "relaxed_in": "r²SCAN+rVV10", "starting_structure": "a calculated one from the Alexandria database"}, "values": {"host_band_gap_eV": 1.95, "stable_charges": null, "transition_levels": [{"charges": "+2/+1", "above_valence_band_eV": null, "below_conduction_band_eV": null}, {"charges": "+1/0", "above_valence_band_eV": null, "below_conduction_band_eV": null}]}, "ground_state": {"method": "r²SCAN+rVV10", "program": "our DFT code", "energy_above_hull_meV_per_atom": 37, "magnetic_order": "none"}, "notes_on_the_results": {"notes": ["VASP then ran HSE06 on three of the defect's structures and on the perfect cell, with the atoms held. Those are the states that were stable in r²SCAN or might become so, and the hybrid hasn't tested any other charge. The valence-band top is the perfect cell's highest level, moved by r²SCAN's step from its k-point to the true top, and the gap of 1.9 eV is HSE06's by our DFT code. These values leave out spin–orbit coupling, which narrows the ground state's gap by 0.12 eV.", "As the Fermi level rises through the gap, the defect's charge seems to go from +2 to +1, then 0. (+2/+1) isn't settled: at a charge of +1, not every starting structure settled in the search for a distortion that traps its electron. (+1/0) isn't settled: at a charge of +1, not every starting structure settled in the search for a distortion that traps its electron. It isn't known whether the defect can turn negative.", "Counting from the valence-band top, the study from r²SCAN+rVV10's energies, in the same gap, has (+2/+1) at 1.88 eV; (+1/0) not settled.", "At a charge of +2, it has 5 Te at 3.09 to 3.28 Å, 1 Ba at 3.30 Å and 2 Mg at 3.42 Å, and one Ba atom has moved 0.9 Å away from it.", "At a charge of +2 at least one starting structure didn't settle, or rearranged the whole cell, and is left out.", "These further numbers aren't settled. By HSE06's own states, at +2, +1 and 0, (+2/+1) lies 0.02 eV inside the conduction band, and (+1/0) lies 0.11 eV inside the conduction band."], "on_the_method": {"known_error": "This sort of defect wasn't checked systematically, but donors' levels deeper than 0.1 eV were 0.3 eV from measured ones on average, and anion vacancies' 0.5 eV."}}, "run_times": {"this_property": ["Our DFT code, r²SCAN single point, 2 runs (16 atoms): 25 s (24 k-points) and 34 s (72 k-points) on 4 vCPUs (Intel Xeon).", "Our DFT code, r²SCAN single point with band energies (16 atoms, 24 k-points, bands at 86 k-points): 40 s on 4 vCPUs (Intel Xeon 6975P-C).", "Our DFT code, r²SCAN single point with band energies (16 atoms, 24 k-points, bands at 7 k-points): 5 s on 16 vCPUs (AMD EPYC).", "Our DFT code, HSE06 single point (16 atoms, 30 k-points): 90 s on 32 vCPUs (AMD EPYC).", "Our DFT code, r²SCAN single point with band energies (16 atoms, 32 k-points, bands at 4 k-points): 21 s on 4 vCPUs (AMD EPYC).", "Our DFT code, r²SCAN DFPT Γ-point phonons, permittivity and Born charges with their ground state (16 atoms, 30 k-points, further k-points of its own for the field's response): 86 s on 16 vCPUs (AMD EPYC).", "pydefect, finite-size charge corrections, 14 runs: 2 to 7 s each on 4 vCPUs, summing to 44 s.", "Its runs, timed or not, include those on the perfect crystal, and the semilocal search for the defect's structures."]}}